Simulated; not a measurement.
{"formula": "RbFeCl4", "space_group": "Pnma", "property": "magnetic ground state among collinear orders", "method": {"name": "r²SCAN+U+rVV10 (U = 2.5 eV on Fe)", "program": "dft", "known_error": "On oxides and halides with a U in our tests, it told rightly whether a magnet has a net moment or is an antiferromagnet in 158 of 184, missed measured ordered moments by 0.3 μB on average, and gave an order to 10 of 11 that really have none. Its competing phases and elements may have used one too. Put on one zero, their energies agreed within 0.13 meV per atom in nine of ten, but about one magnetic run in fifty ended in another state."}, "notes": ["The moments are spins alone, and a site's is that within a sphere whose radius is about 0.4 of its atom's shortest bond.", "A label such as Cl1 counts that element's sites, in the structure's order.", "In our tests on five chlorides and bromides, the gap in r²SCAN with a U was up to 1.5 eV too narrow."], "caution": "Some of these results are doubtful; see the notes after them.", "structure": {"cell": {"a": 10.958, "b": 7.025, "c": 9.267}, "sites": [["Rb", "4c", 0.1848, 0.25, 0.1882], ["Fe", "4c", 0.0682, 0.25, 0.6886], ["Cl", "4c", 0.2364, 0.25, 0.5585], ["Cl", "4c", 0.4005, 0.25, 0.9421], ["Cl", "8d", 0.0739, -0.0021, 0.8303]], "relaxed_in": "r²SCAN+U+rVV10 (U = 2.5 eV on Fe)", "starting_structure": "a measured one from the Crystallography Open Database"}, "values": {"magnetic_order": "antiferromagnetic", "kind_of_order_is_decided_in_this_method": true, "net_moment_μB_per_formula_unit": 0.0, "site_moments_μB": {"Fe": [3.9, -3.9], "Cl1": [0.14, -0.14], "Cl2": [0.14, -0.14], "Cl3": [0.14, -0.14]}, "list_of_orders": [{"order": "the ground state's order (spins opposed in all of the Fe–Fe pairs at 5.18 Å and none at 5.60 Å)", "energy_meV_per_magnetic_atom": -7.0}, {"order": "spins opposed in half of the Fe–Fe pairs at 5.18 Å and none at 5.60 Å", "energy_meV_per_magnetic_atom": -6.5}, {"order": "spins opposed in half of the Fe–Fe pairs at 5.18 Å and half at 5.60 Å", "energy_meV_per_magnetic_atom": -6.2}, {"order": "spins opposed in half of the Fe–Fe pairs at 5.18 Å and all at 5.60 Å", "energy_meV_per_magnetic_atom": -6.0}, {"order": "parallel spins", "energy_meV_per_magnetic_atom": 0}]}, "ground_state": {"method": "r²SCAN+U+rVV10", "program": "dft", "energy_above_hull_meV_per_atom": 0}, "notes_on_the_results": {"notes": ["By their coarse meshes of k-points, the list's energies can be several meV off.", "An atom of Fe has a shortest bond of 2.20 Å, against 2.04 in the starting structure.", "Spins are opposed in all of the Fe–Fe pairs at 5.18 Å and in none at 5.60 Å. The spins form alternating (010) layers, 3.5 Å apart.", "This is the lowest state found from 11 collinear starts. The list's distances and energies, per Fe, are from rougher runs with fewer k-points, on the structure relaxed from parallel spins. With the full k-points, and relaxed only where that promised a gain, this state lies 7.0 meV per Fe below parallel spins. Relaxing this order promised next to no gain, so its structure is the one to which the parallel start relaxed. The list leaves out further states, from −5.8 up."]}}